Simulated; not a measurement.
{"series": "Permittivity and gap: rutile TiO₂ with 2 Al for Ti and 1 O vacancy in 8 formula units, in the lowest arrangement found, as a (110) film strained towards the lattice of IrO₂", "what_changes": "the share of the misfit", "about": "These values are gathered from the members' own records, and the series may have further members that aren't given here. A pair of members is compared in the methods that have both. The methods disagree on it if two put it in opposite orders, each by more than any stated margin, and it's otherwise too close to tell if one is within that margin. Signs are counted likewise. A percentage is null where the mean size is within the margin. Agreement between methods doesn't show that they're right.", "quantities": [{"quantity": "1000 over the static permittivity normal to the film", "methods_and_checks": ["DFT in VASP at 0 K, in small ordered cells, from structures that the learned potential PET-MAD proposed. Each functional has its own relaxations. A ferroelectric cell's permittivity is that of one frozen domain. So a dopant or strain that makes it more polar can lower it here, and yet raise it at room temperature, by bringing the Curie point nearer. No such permittivity has a check against measurements. Of the checks against measurements that bear on such cells, r²SCAN+rVV10 passed 1 and missed 4, as the members' records say. It missed the check of changes with doping and alloying. A doped cell is one arrangement in one shape of cell, either of which can decide the sign of a change. Undoped rutile TiO₂ is much too soft here. Its permittivity in r²SCAN+rVV10 is about 270 along a and 440 along c, against a measured 90 and 167 at room temperature, and 115 and 251 at 4 K (Samara and Peercy). So it probably turns polar too readily with strain or dopants. In PBEsol even the stress-free crystal distorts, by its vibration at (½, ½, ¼), which the real one doesn't."], "members": [{"member": "0%", "note": "As the cell repeats, its added Al atoms form endless sheets of sites under 4.7 Å apart. By formal charges, its ions' shifts give a polarisation in µC/cm² of 12.4 in r²SCAN+rVV10, 13.7 in PBEsol and 11.5 in the LDA.", "r²SCAN+rVV10": 32.6, "PBEsol": 34.7, "LDA": 28.7}, {"member": "50%", "note": "As the cell repeats, its added Al atoms form endless sheets of sites under 4.7 Å apart. By formal charges, its ions' shifts give a polarisation in µC/cm² of 14.9 in r²SCAN+rVV10, 16.6 in PBEsol and 14.3 in the LDA. Since the film keeps the shear of its dopants' order, lengths in its plane differ by up to 1.5% in r²SCAN+rVV10 from those of an unsheared film on that electrode, whose permittivity could differ by tens of percent. Its own record lists a doubt.", "r²SCAN+rVV10": 30.6, "PBEsol": 32.2, "LDA": 28.3}, {"member": "100%", "note": "As the cell repeats, its added Al atoms form endless sheets of sites under 4.7 Å apart. By formal charges, its ions' shifts give a polarisation in µC/cm² of 22.9 in r²SCAN+rVV10, 24 in PBEsol and 23 in the LDA. Since the film keeps the shear of its dopants' order, lengths in its plane differ by up to 1.5% in r²SCAN+rVV10 from those of an unsheared film on that electrode, whose permittivity could differ by tens of percent. Its own record lists a doubt.", "r²SCAN+rVV10": 31.8, "PBEsol": 33.5, "LDA": 30.7}], "agreement": {"margin": 0.5, "all methods": {"on_each_member's_sign": {"agree": 3, "disagree": 0}, "on_each_pair's_order": {"agree": 1, "disagree": 1, "too_close_to_tell": 1}}, "PBEsol against r²SCAN+rVV10": {"on_each_member's_sign": {"agree": 3, "disagree": 0}, "on_each_pair's_order": {"agree": 3, "disagree": 0}, "mean_difference": 1.8, "mean_absolute_difference_as_percent_of_the_mean_size": 5.7, "mean_absolute_difference_in_changes_between_members_as_percent_of_their_mean_size": 25.0}, "LDA against r²SCAN+rVV10": {"on_each_member's_sign": {"agree": 3, "disagree": 0}, "on_each_pair's_order": {"agree": 1, "disagree": 1, "too_close_to_tell": 1}, "mean_difference": -2.43, "mean_absolute_difference_as_percent_of_the_mean_size": 7.7, "mean_absolute_difference_in_changes_between_members_as_percent_of_their_mean_size": 140.0}}}, {"quantity": "1000 over the mean static permittivity", "methods_and_checks": ["DFT in VASP at 0 K, in small ordered cells, from structures that the learned potential PET-MAD proposed. Each functional has its own relaxations. A ferroelectric cell's permittivity is that of one frozen domain. So a dopant or strain that makes it more polar can lower it here, and yet raise it at room temperature, by bringing the Curie point nearer. No such permittivity has a check against measurements. Of the checks against measurements that bear on such cells, r²SCAN+rVV10 passed 1 and missed 4, as the members' records say. It missed the check of changes with doping and alloying. A doped cell is one arrangement in one shape of cell, either of which can decide the sign of a change. Undoped rutile TiO₂ is much too soft here. Its permittivity in r²SCAN+rVV10 is about 270 along a and 440 along c, against a measured 90 and 167 at room temperature, and 115 and 251 at 4 K (Samara and Peercy). So it probably turns polar too readily with strain or dopants. In PBEsol even the stress-free crystal distorts, by its vibration at (½, ½, ¼), which the real one doesn't."], "members": [{"member": "0%", "note": "As the cell repeats, its added Al atoms form endless sheets of sites under 4.7 Å apart. By formal charges, its ions' shifts give a polarisation in µC/cm² of 12.4 in r²SCAN+rVV10, 13.7 in PBEsol and 11.5 in the LDA.", "r²SCAN+rVV10": 23.8, "PBEsol": 22.0, "LDA": 23.1}, {"member": "50%", "note": "As the cell repeats, its added Al atoms form endless sheets of sites under 4.7 Å apart. By formal charges, its ions' shifts give a polarisation in µC/cm² of 14.9 in r²SCAN+rVV10, 16.6 in PBEsol and 14.3 in the LDA. Since the film keeps the shear of its dopants' order, lengths in its plane differ by up to 1.5% in r²SCAN+rVV10 from those of an unsheared film on that electrode, whose permittivity could differ by tens of percent. Its own record lists a doubt.", "r²SCAN+rVV10": 19.7, "PBEsol": 20.2, "LDA": 18.3}, {"member": "100%", "note": "As the cell repeats, its added Al atoms form endless sheets of sites under 4.7 Å apart. By formal charges, its ions' shifts give a polarisation in µC/cm² of 22.9 in r²SCAN+rVV10, 24 in PBEsol and 23 in the LDA. Since the film keeps the shear of its dopants' order, lengths in its plane differ by up to 1.5% in r²SCAN+rVV10 from those of an unsheared film on that electrode, whose permittivity could differ by tens of percent. Its own record lists a doubt.", "r²SCAN+rVV10": 28.0, "PBEsol": 27.6, "LDA": 26.2}], "agreement": {"margin": 0.4, "all methods": {"on_each_member's_sign": {"agree": 3, "disagree": 0}, "on_each_pair's_order": {"agree": 3, "disagree": 0}}, "PBEsol against r²SCAN+rVV10": {"on_each_member's_sign": {"agree": 3, "disagree": 0}, "on_each_pair's_order": {"agree": 3, "disagree": 0}, "mean_difference": -0.567, "mean_absolute_difference_as_percent_of_the_mean_size": 3.8, "mean_absolute_difference_in_changes_between_members_as_percent_of_their_mean_size": 27.7}, "LDA against r²SCAN+rVV10": {"on_each_member's_sign": {"agree": 3, "disagree": 0}, "on_each_pair's_order": {"agree": 3, "disagree": 0}, "mean_difference": -1.3, "mean_absolute_difference_as_percent_of_the_mean_size": 5.5, "mean_absolute_difference_in_changes_between_members_as_percent_of_their_mean_size": 13.3}}}, {"quantity": "the permittivity between fields of ±1 MV/cm normal to the film", "methods_and_checks": ["DFT in VASP at 0 K, in small ordered cells, from structures that the learned potential PET-MAD proposed. Each functional has its own relaxations. Of the checks against measurements that bear on such cells, r²SCAN+rVV10 passed none and missed 1, as the members' records say. A doped cell is one arrangement in one shape of cell, either of which can decide the sign of a change."], "members": [{"member": "0%", "note": "As the cell repeats, its added Al atoms form endless sheets of sites under 4.7 Å apart.", "r²SCAN+rVV10": 31.2, "PBEsol": 28.9, "LDA": 35.8}, {"member": "50%", "note": "As the cell repeats, its added Al atoms form endless sheets of sites under 4.7 Å apart. Since the film keeps the shear of its dopants' order, lengths in its plane differ by up to 1.5% in r²SCAN+rVV10 from those of an unsheared film on that electrode, whose permittivity could differ by tens of percent. Its own record lists a doubt.", "r²SCAN+rVV10": 33.1, "PBEsol": 31.3, "LDA": 35.8}, {"member": "100%", "note": "As the cell repeats, its added Al atoms form endless sheets of sites under 4.7 Å apart. Since the film keeps the shear of its dopants' order, lengths in its plane differ by up to 1.5% in r²SCAN+rVV10 from those of an unsheared film on that electrode, whose permittivity could differ by tens of percent. Its own record lists a doubt.", "r²SCAN+rVV10": 31.5, "PBEsol": 30.1, "LDA": 32.8}], "agreement": {"margin": 0.9, "all methods": {"on_each_member's_sign": {"agree": 3, "disagree": 0}, "on_each_pair's_order": {"agree": 1, "disagree": 1, "too_close_to_tell": 1}}, "PBEsol against r²SCAN+rVV10": {"on_each_member's_sign": {"agree": 3, "disagree": 0}, "on_each_pair's_order": {"agree": 2, "disagree": 0, "too_close_to_tell": 1}, "mean_difference": -1.83, "mean_absolute_difference_as_percent_of_the_mean_size": 5.7, "mean_absolute_difference_in_changes_between_members_as_percent_of_their_mean_size": 47.4}, "LDA against r²SCAN+rVV10": {"on_each_member's_sign": {"agree": 3, "disagree": 0}, "on_each_pair's_order": {"agree": 1, "disagree": 0, "too_close_to_tell": 2}, "mean_difference": 2.87, "mean_absolute_difference_as_percent_of_the_mean_size": 9.0, "mean_absolute_difference_in_changes_between_members_as_percent_of_their_mean_size": 173.7}}}, {"quantity": "the gap, in eV", "methods_and_checks": ["DFT in VASP at 0 K, in small ordered cells, from structures that the learned potential PET-MAD proposed. Each functional has its own relaxations, but for the hybrids and any G₀W₀, which are on the r²SCAN+rVV10 structures. Of the checks against measurements that bear on such cells, HSE06 passed 1 and missed none, as the members' records say. A doped cell is one arrangement in one shape of cell, either of which can decide the sign of a change."], "members": [{"member": "0%", "note": "As the cell repeats, its added Al atoms form endless sheets of sites under 4.7 Å apart.", "r²SCAN+rVV10": 2.57, "PBEsol": 2.17, "LDA": 2.14, "HSE06": 3.8, "dielectric-dependent hybrid": 3.78}, {"member": "50%", "note": "As the cell repeats, its added Al atoms form endless sheets of sites under 4.7 Å apart. Since the film keeps the shear of its dopants' order, lengths in its plane differ by up to 1.5% in r²SCAN+rVV10 from those of an unsheared film on that electrode, whose permittivity could differ by tens of percent. Its own record lists a doubt.", "r²SCAN+rVV10": 2.56, "PBEsol": 2.2, "LDA": 2.17, "HSE06": 3.83, "dielectric-dependent hybrid": 3.79}, {"member": "100%", "note": "As the cell repeats, its added Al atoms form endless sheets of sites under 4.7 Å apart. Since the film keeps the shear of its dopants' order, lengths in its plane differ by up to 1.5% in r²SCAN+rVV10 from those of an unsheared film on that electrode, whose permittivity could differ by tens of percent. Its own record lists a doubt.", "r²SCAN+rVV10": 2.61, "PBEsol": 2.24, "LDA": 2.22, "HSE06": 3.86, "dielectric-dependent hybrid": 3.85}], "agreement": {"margin": 0.02, "all methods": {"on_each_member's_sign": {"agree": 3, "disagree": 0}, "on_each_pair's_order": {"agree": 2, "disagree": 0, "too_close_to_tell": 1}}, "PBEsol against r²SCAN+rVV10": {"on_each_member's_sign": {"agree": 3, "disagree": 0}, "on_each_pair's_order": {"agree": 2, "disagree": 0, "too_close_to_tell": 1}, "mean_difference": -0.377, "mean_absolute_difference_as_percent_of_the_mean_size": 14.6, "mean_absolute_difference_in_changes_between_members_as_percent_of_their_mean_size": 80.0}, "LDA against r²SCAN+rVV10": {"on_each_member's_sign": {"agree": 3, "disagree": 0}, "on_each_pair's_order": {"agree": 2, "disagree": 0, "too_close_to_tell": 1}, "mean_difference": -0.403, "mean_absolute_difference_as_percent_of_the_mean_size": 15.6, "mean_absolute_difference_in_changes_between_members_as_percent_of_their_mean_size": 80.0}, "HSE06 against r²SCAN+rVV10": {"on_each_member's_sign": {"agree": 3, "disagree": 0}, "on_each_pair's_order": {"agree": 2, "disagree": 0, "too_close_to_tell": 1}, "mean_difference": 1.25, "mean_absolute_difference_as_percent_of_the_mean_size": 48.4, "mean_absolute_difference_in_changes_between_members_as_percent_of_their_mean_size": 80.0}, "dielectric-dependent hybrid against r²SCAN+rVV10": {"on_each_member's_sign": {"agree": 3, "disagree": 0}, "on_each_pair's_order": {"agree": 2, "disagree": 0, "too_close_to_tell": 1}, "mean_difference": 1.23, "mean_absolute_difference_as_percent_of_the_mean_size": 47.5, "mean_absolute_difference_in_changes_between_members_as_percent_of_their_mean_size": 60.0}}}]}